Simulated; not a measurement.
{"formula": "PdPt6Ag", "space_group": "Amm2", "property": "optical response and colour of a metal", "method": {"name": "r²SCAN", "program": "dft", "known_error": "In our tests on 21 metals, its reflectance near 633 nm missed the measured one by 4 percentage points in the median, but by 19 to 28 in copper, TiN and AuAl₂, and in an earlier test by 38 in VN."}, "notes": ["The spectrum is that of independent particles, without local fields or spin–orbit coupling. The free electrons' damping isn't calculated, but taken as 0.1 eV. The transitions between bands are smeared by 0.1 eV, and their lifetimes, which would smooth peaks and dips, are left out.", "A reflectance is a flat surface's at normal incidence, and the colour is that of its mirror reflection in daylight. They and ε are means over polarisations. The film is free-standing and has that mean ε, and the sunlight is AM1.5G. The sphere is far smaller than the wavelength, and a value for a range is a mean over photon energy.", "The lowest plasmon is taken as the first energy at which ε₁ rises through zero with an ε₂ under 2, or under 5 if that zero is sharp."], "values": {"unscreened_plasma_energy_of_free_electrons_eV": 5.03, "least_unscreened_plasma_energy_over_polarisations_eV": 4.56, "polarisation_of_plasmon_and_onset": "along c", "lowest_plasmon_eV": null, "interband_onset_eV": null, "reflectance_percent": {"450 nm": 64, "550 nm": 68, "633 nm": 73, "650 nm": 74}, "permittivity_at_633_nm": {"ε1": -16, "ε2": 18}, "interband_ε2": {"0.5 eV": 148, "0.75 eV": 71, "1 eV": 48, "1.25 eV": 32, "1.5 eV": 24, "2 eV": 17, "3 eV": 11, "5 eV": 5.3}, "plasmonic_quality_−ε1/ε2_at_633_nm": 0.94, "colour_CIELAB": {"L*": 86, "a*": 2, "b*": 4, "C*": 4}, "sunlight_absorbed_by_an_opaque_piece_percent": 24, "daylight_through_a_10_nm_film_percent": 23, "width_of_hyperbolic_range_eV": 0.0, "absorption_of_a_small_sphere_in_water_um2_per_um3": {"400 to 700 nm": 15, "700 to 1350 nm": 2.4}, "mean_interband_ε2_from_800_to_2500_nm": 55}, "structure": {"cell": {"a": 4.674, "b": 5.529, "c": 9.592}, "sites": [["Pd", "2a", 0, 0, 0], ["Pt", "2a", 0, 0, 0.5002], ["Pt", "2b", 0.5, 0, 0.3416], ["Pt", "4d", 0, 0.2436, 0.2476], ["Pt", "4e", 0.5, 0.2449, 0.5927], ["Ag", "2b", 0.5, 0, 0.8442]], "relaxed_in": "r²SCAN", "starting_structure": "a calculated one from the Alexandria database"}, "ground_state": {"method": "r²SCAN", "program": "dft", "energy_above_hull_meV_per_atom": 69, "magnetic_order": "none"}, "notes_on_the_results": {"notes": ["The free electrons' plasma energy is 5.03 eV (4.6 along a, 5.2 along b and 5.3 along c). The plasmon is given for light polarised along c, where the crystal conducts best. That polarisation's ε₁ first rises through zero at 6.37 eV, but with an ε₂ of 3.9 that is too damped to count as a plasmon. With such a loss a zero counts only if its width is under a fifth of its energy, and this one's width is more than that energy. That polarisation has no plasmon up to 24 eV.", "For light polarised along c, the ε₂ of the transitions between bands is already over 1 at 0.3 eV, the lowest energy that is looked at, so no onset is given.", "The absorption of a small sphere of it in water has no strong, clear peak between 0.5 and 5 eV, but rises to 95 μm² per μm³ by 5 eV. The sphere's plasmon needs ε₁ near −3.5 and a small ε₂.", "From 6.43 eV to 6.85 eV, ε₁ is negative for one polarisation and positive for another, and that is the widest of several such stretches. But to count as hyperbolic it has to be larger in size than ε₂ in both, and no such range is 0.05 eV wide. Within that stretch it comes nearest at 6.72 eV, where ε is −0.17 + 4.0i along a, 0.16 + 4.0i along b and 0.17 + 4.1i along c."]}, "run_times": {"this_property": ["r²SCAN single point with independent-particle optics (8 atoms, 504 k-points, 252-point k-mesh for the optics, 148 bands, k·p interpolation between the k-points): 1.9 min on 4 vCPUs (AMD EPYC)."]}}